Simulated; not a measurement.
{"material": "Hf0.5Zr0.5O2 with Ti on 6.25% of the cation sites, as a (001) film at -3% biaxial strain", "series": ["Hf0.5Zr0.5O2 with 2 X on cation sites, in a cell of 32 formula units, as a (001) film at -3% strain: the element X changes", "Hf0.5Zr0.5O2 with 2 Ti on cation sites, in a cell of 32 formula units, as a (001) film: the strain changes", "Fluorite oxides with 2 Ti on cation sites, in a cell of 32 formula units, as a (001) film at -3% strain: the host changes"], "method": "Plane-wave PAW DFT in our DFT code, with static nuclei, in a neutral periodic cell of 32 formula units, Hf15Zr15Ti2O64. Structures were searched with the learned potential PET-MAD, which also proposed the steps, and relaxed on r²SCAN+rVV10's forces at the k-point (¼, ¼, ¼). Values in r²SCAN, PBEsol and LDA are each relaxed again in that functional, on its own lattice, and HSE06's are single points on the r²SCAN+rVV10 structures. Energies, gaps and charges are taken on four k-points that include Γ, after a search for lower electronic states, which also tries spin in the main method, and in the others if the gap is narrow. A gap is between the last filled and the first empty level there, a defect's included. The smooth cutoff is centred at 570 eV, or 510 eV in HSE06. The film is a bulk cell with no surfaces, whose plane is held at this strain from the same composition's stress-free polar phase (positive is tensile). It can stretch and shear out of that plane. The polar phase's long axis is a, its polar and spacer layers alternate along b, and its polar axis is c. Space groups are those of the pure oxides. Each phase was tested for a plateau by relaxing its atoms further, towards 0.001 eV/Å, and then its cell if they moved, and any fall of over 0.5 meV per formula unit was kept. The cations are in one fixed quasi-random arrangement. Coordinations are Hoppe's effective ones, with their weighted bond lengths. The search for the tetragonal phase leans against forms in which Hf and Zr lose their eighth bond, and of two searches for a sevenfold phase, one that keeps it whole is preferred to one that half collapses. Each rival phase is clamped to the same plane, in the lowest of the orientations that fit it best. The polar phase has the film's named orientation, and is listed again in its own lowest one, which is the fair match for its rivals. Lattices are in the first one's axes. The orientations that are tried follow the pure phase's shape and symmetry, so with dopants or vacancies an untried one can lie lower. The other methods keep the main one's orientations, which needn't be their lowest, as the functionals differ in how far they favour a denser one. A phase that wasn't found may last in an orientation that fits less well. Two cells' levels are lined up by the mean electrostatic potential at their O atoms. There is no vibrational, surface or interface energy.", "known_errors": ["The checks against measurements give mean differences, for r²SCAN+rVV10 unless another method is named. Our marks were set beforehand. A value's is in brackets, and changes between compositions or stresses have to be within 50% of their size, with 80% going the right way.", "The polar phase's lattice constants, against measured ones of HfO2 with Ce, Y or Zr and of ZrO2: 0.6% off on 16 values (mark 1%). This met our marks.", "The HSE06 gap, against a film of Hf0.5Zr0.5O2: 6% too high on 1 value (mark 10%). This met our marks.", "The tetragonal phase's energy over the monoclinic's at 0 K, against the heats of that change in hot HfO2 and ZrO2: 28% too high on 2 values (mark 30%); the change is 98% off. This missed our marks.", "Whether the dopants with which one lab found a high remanent polarisation (Y, La, Sr, Ba, Nd, Sm and Er) favour polar over monoclinic HfO2, at 6.25%, more than those with a low one (Al, Ga, In, Mg, Co and Ni): 42 of 42 pairs go the right way. This met our marks. The order within either group wasn't tested.", "Which way HfO2's phases move with more Y, Sr, Ba, Mg or Ce, against experiment: 5 of 6 go the right way. This met our marks. The wrong one is Mg's.", "Other dopants weren't checked, nor the effects of vacancies or strain.", "VASP's r²SCAN+rVV10 differs by 6% on 23 energies (of 36 meV per formula unit on average).", "In undoped crystals, on 33 energies (of 47 meV per formula unit on average), the differences from the RPA are 6% for r²SCAN+rVV10, 33% for r²SCAN, 13% for PBEsol, 35% for LDA and 50% for HSE06.", "A doped cell's stress-free phases are searched twice, the second time harder. So a lower form may remain.", "Another quasi-random arrangement of the dopants changed 84 energies between phases by 24% on average, and 28 meV per formula unit at most."], "energy_over_the_polar_phase_meV_per_formula_unit": {"monoclinic (P2₁/c)": {"r²SCAN+rVV10": -37.6, "r²SCAN": -53.3, "PBEsol": -52.8, "LDA": -40.1, "HSE06": -60.2, "methods_agree_on_the_sign": "yes"}, "antipolar orthorhombic (Pbca)": {"r²SCAN+rVV10": -87.2, "r²SCAN": -76.5, "PBEsol": -81.5, "LDA": -89.5, "HSE06": -82.3, "methods_agree_on_the_sign": "yes"}, "tetragonal (P4₂/nmc)": {"r²SCAN+rVV10": 8.8, "r²SCAN": 4.6, "PBEsol": 7.6, "LDA": 2.5, "HSE06": -1.8, "methods_agree_on_the_sign": "too close to tell"}, "non-polar orthorhombic (Pbcn)": {"r²SCAN+rVV10": -6.0, "r²SCAN": -44.0, "PBEsol": -2.6, "HSE06": -76.9, "methods_agree_on_the_sign": "yes among these, but there is no value in LDA"}, "best-oriented polar": {"r²SCAN+rVV10": -61.9, "r²SCAN": -56.5, "PBEsol": -59.1, "LDA": -64.0, "HSE06": -64.7, "methods_agree_on_the_sign": "yes"}}, "lowest_of_these": {"r²SCAN+rVV10": "antipolar", "r²SCAN": "antipolar", "PBEsol": "antipolar", "LDA": "antipolar", "HSE06": "antipolar"}, "changes": {"from": "Hf0.5Zr0.5O2 with Ti on 6.25% of the cation sites, as a (001) film at 0% biaxial strain", "the monoclinic (P2₁/c) phase's energy over that of the polar phase in the film's named orientation, in meV per formula unit": {"r²SCAN+rVV10": -0.9, "r²SCAN": -4.6, "PBEsol": 0.8, "LDA": 3.3, "HSE06": -3.0, "methods_agree_on_the_sign": "no"}, "the antipolar orthorhombic (Pbca) phase's energy over that of the polar phase in the film's named orientation, in meV per formula unit": {"r²SCAN+rVV10": -75.0, "r²SCAN": -70.3, "PBEsol": -71.3, "LDA": -76.2, "HSE06": -78.9, "methods_agree_on_the_sign": "yes"}, "the tetragonal (P4₂/nmc) phase's energy over that of the polar phase in the film's named orientation, in meV per formula unit": {"r²SCAN+rVV10": -32.7, "r²SCAN": -33.9, "PBEsol": -32.5, "LDA": -36.2, "HSE06": -37.9, "methods_agree_on_the_sign": "yes"}, "the non-polar orthorhombic (Pbcn) phase's energy over that of the polar phase in the film's named orientation, in meV per formula unit": {"r²SCAN+rVV10": -88.2, "r²SCAN": -90.8, "PBEsol": -83.3, "HSE06": -91.7, "methods_agree_on_the_sign": "yes among these, but there is no value in LDA", "note": "The other case's record lists a doubt on this."}, "the best-oriented polar phase's energy over that of the polar phase in the film's named orientation, in meV per formula unit": {"r²SCAN+rVV10": -61.9, "r²SCAN": -56.5, "PBEsol": -59.1, "LDA": -64.0, "HSE06": -64.7, "methods_agree_on_the_sign": "yes"}, "the polar phase's gap, in eV": {"r²SCAN+rVV10": 0.05, "r²SCAN": 0.04, "PBEsol": 0.03, "LDA": 0.01, "HSE06": 0.07, "methods_agree_on_the_sign": "too close to tell"}, "the polar phase's last filled and first empty levels, in eV": {"HSE06": [0.09, 0.15]}}, "phases": {"polar orthorhombic (Pca2₁)": {"search": "PET-MAD relaxed 17 starts, of which 17 kept this phase, and r²SCAN+rVV10 refined 1.", "r²SCAN+rVV10": {"a_b_c_A": [5.086, 4.868, 5.151], "angles_deg": [90.2, 90.0, 90.0], "volume_per_cation_site_A3": 31.88, "by_element": {"Ti": {"coordination": 6.3, "bond_A": 2.013, "bader_charge_e": 2.35}, "Hf": {"coordination": 6.8, "bond_A": 2.107, "bader_charge_e": 2.72}, "Zr": {"coordination": 6.7, "bond_A": 2.118, "bader_charge_e": 2.68}, "O": {"coordination": 3.4, "bond_A": 2.102, "bader_charge_e": -1.34}}, "mean_anion_shifts_from_fluorite_A": {"tetragonal_along_a": 0.34, "polar_along_c": 0.314, "antipolar_along_c": 0.315}, "mean_stress_in_the_plane_GPa": -15.4, "rms_shift_from_the_pure_phase_A": 0.08}, "r²SCAN": {"a_b_c_A": [5.107, 4.88, 5.161], "angles_deg": [90.2, 90.0, 90.0]}, "PBEsol": {"a_b_c_A": [5.077, 4.864, 5.147], "angles_deg": [90.2, 90.0, 90.0]}, "LDA": {"a_b_c_A": [5.03, 4.827, 5.109], "angles_deg": [90.2, 90.0, 90.0]}, "gap_eV": {"r²SCAN+rVV10": 3.45, "r²SCAN": 3.44, "PBEsol": 3.05, "LDA": 3.05, "HSE06": 4.74}}, "monoclinic (P2₁/c)": {"search": "PET-MAD relaxed 20 starts, of which 20 kept this phase, and r²SCAN+rVV10 refined 4.", "r²SCAN+rVV10": {"a_b_c_A": [5.086, 4.868, 5.375], "angles_deg": [97.6, 90.0, 90.0], "volume_per_cation_site_A3": 32.98, "by_element": {"Ti": {"coordination": 5.8, "bond_A": 1.989, "bader_charge_e": 2.35}, "Hf": {"coordination": 6.6, "bond_A": 2.101, "bader_charge_e": 2.71}, "Zr": {"coordination": 6.6, "bond_A": 2.11, "bader_charge_e": 2.67}, "O": {"coordination": 3.3, "bond_A": 2.096, "bader_charge_e": -1.33}}, "mean_stress_in_the_plane_GPa": -14.1}, "r²SCAN": {"a_b_c_A": [5.107, 4.88, 5.407], "angles_deg": [97.7, 90.0, 90.0]}, "PBEsol": {"a_b_c_A": [5.077, 4.864, 5.386], "angles_deg": [97.9, 90.0, 90.0]}, "LDA": {"a_b_c_A": [5.03, 4.827, 5.335], "angles_deg": [98.0, 90.0, 90.0]}, "gap_eV": {"r²SCAN+rVV10": 3.56, "r²SCAN": 3.53, "PBEsol": 3.11, "LDA": 3.13, "HSE06": 4.82}, "last_filled_and_first_empty_levels'_shifts_from_the_polar_phase_eV": {"HSE06": [-0.11, -0.02]}}, "antipolar orthorhombic (Pbca)": {"search": "PET-MAD relaxed 17 starts, of which 17 kept this phase, and r²SCAN+rVV10 refined 1.", "r²SCAN+rVV10": {"a_b_c_A": [5.086, 4.868, 5.262], "volume_per_cation_site_A3": 32.57, "by_element": {"Ti": {"coordination": 6.4, "bond_A": 2.038, "bader_charge_e": 2.35}, "Hf": {"coordination": 6.8, "bond_A": 2.127, "bader_charge_e": 2.73}, "Zr": {"coordination": 6.8, "bond_A": 2.139, "bader_charge_e": 2.69}, "O": {"coordination": 3.4, "bond_A": 2.123, "bader_charge_e": -1.34}}, "mean_stress_in_the_plane_GPa": -3.3}, "r²SCAN": {"a_b_c_A": [5.107, 4.88, 5.27]}, "PBEsol": {"a_b_c_A": [5.077, 4.864, 5.257]}, "LDA": {"a_b_c_A": [5.03, 4.827, 5.218]}, "gap_eV": {"r²SCAN+rVV10": 3.46, "r²SCAN": 3.44, "PBEsol": 3.08, "LDA": 3.1, "HSE06": 4.74}, "last_filled_and_first_empty_levels'_shifts_from_the_polar_phase_eV": {"HSE06": [-0.23, -0.23]}}, "tetragonal (P4₂/nmc)": {"search": "PET-MAD relaxed 25 starts, of which 25 kept this phase, and r²SCAN+rVV10 refined 3.", "r²SCAN+rVV10": {"a_b_c_A": [5.086, 4.868, 5.268], "angles_deg": [88.3, 89.8, 90.0], "volume_per_cation_site_A3": 32.59, "by_element": {"Ti": {"coordination": 4.3, "bond_A": 1.877, "bader_charge_e": 2.33}, "Hf": {"coordination": 6.3, "bond_A": 2.103, "bader_charge_e": 2.73}, "Zr": {"coordination": 6.5, "bond_A": 2.129, "bader_charge_e": 2.69}, "O": {"coordination": 3.1, "bond_A": 2.098, "bader_charge_e": -1.34}}, "mean_stress_in_the_plane_GPa": -9.8, "rms_shift_from_the_pure_phase_A": 0.18, "share_of_Hf_and_Zr_with_eight_bonds_of_those_that_vacancies_allow": 0.73}, "r²SCAN": {"a_b_c_A": [5.107, 4.88, 5.31], "angles_deg": [87.5, 89.4, 90.0]}, "PBEsol": {"a_b_c_A": [5.077, 4.864, 5.257], "angles_deg": [87.9, 89.8, 90.0]}, "LDA": {"a_b_c_A": [5.03, 4.827, 5.18], "angles_deg": [88.9, 89.9, 90.0]}, "gap_eV": {"r²SCAN+rVV10": 3.9, "r²SCAN": 3.91, "PBEsol": 3.46, "LDA": 3.41, "HSE06": 5.2}, "last_filled_and_first_empty_levels'_shifts_from_the_polar_phase_eV": {"HSE06": [-0.14, 0.32]}}, "non-polar orthorhombic (Pbcn)": {"search": "PET-MAD relaxed 17 starts, of which 17 kept this phase, and r²SCAN+rVV10 refined 1.", "r²SCAN+rVV10": {"a_b_c_A": [5.086, 4.868, 5.758], "volume_per_cation_site_A3": 35.64, "by_element": {"Ti": {"coordination": 5.6, "bond_A": 1.953, "bader_charge_e": 2.38}, "Hf": {"coordination": 5.8, "bond_A": 2.067, "bader_charge_e": 2.73}, "Zr": {"coordination": 5.7, "bond_A": 2.083, "bader_charge_e": 2.7}, "O": {"coordination": 2.9, "bond_A": 2.065, "bader_charge_e": -1.35}}, "mean_stress_in_the_plane_GPa": -5.8}, "r²SCAN": {"a_b_c_A": [5.107, 4.88, 5.787]}, "PBEsol": {"a_b_c_A": [5.077, 4.864, 5.764]}, "gap_eV": {"r²SCAN+rVV10": 4.01, "r²SCAN": 4.01, "PBEsol": 3.6, "HSE06": 5.32}, "last_filled_and_first_empty_levels'_shifts_from_the_polar_phase_eV": {"HSE06": [-0.45, 0.14]}}, "best-oriented polar": {"search": "PET-MAD relaxed 18 starts, of which 18 kept this phase, and r²SCAN+rVV10 refined 1.", "r²SCAN+rVV10": {"a_b_c_A": [5.086, 4.868, 5.293], "volume_per_cation_site_A3": 32.76, "by_element": {"Ti": {"coordination": 6.0, "bond_A": 2.012, "bader_charge_e": 2.35}, "Hf": {"coordination": 6.7, "bond_A": 2.122, "bader_charge_e": 2.73}, "Zr": {"coordination": 6.7, "bond_A": 2.135, "bader_charge_e": 2.69}, "O": {"coordination": 3.4, "bond_A": 2.117, "bader_charge_e": -1.34}}, "mean_stress_in_the_plane_GPa": -4.6}, "r²SCAN": {"a_b_c_A": [5.107, 4.88, 5.313]}, "PBEsol": {"a_b_c_A": [5.077, 4.864, 5.285]}, "LDA": {"a_b_c_A": [5.03, 4.827, 5.239]}, "gap_eV": {"r²SCAN+rVV10": 3.45, "r²SCAN": 3.46, "PBEsol": 3.06, "LDA": 3.07, "HSE06": 4.74}, "last_filled_and_first_empty_levels'_shifts_from_the_polar_phase_eV": {"HSE06": [-0.11, -0.1]}}}, "r²SCAN+rVV10_structure_of_the_polar_phase": {"cell_A": [[10.171, 0.0, 0.0], [0.0, 9.736, 0.0], [-0.004, -0.029, 10.302]], "fractional_positions": {"Ti": "0.0181 0.0082 0.9994; 0.2318 0.5082 0.2501", "Hf": "0.0175 0.0109 0.4996; 0.9830 0.2383 0.7501; 0.0183 0.5094 0.4979; 0.9865 0.7401 0.2509; 0.2664 0.2414 0.4999; 0.2660 0.7366 0.4964; 0.4831 0.2429 0.2532; 0.4830 0.2405 0.7503; 0.5164 0.5107 0.0006; 0.5166 0.5102 0.4994; 0.4811 0.7362 0.2494; 0.7332 0.0120 0.7506; 0.7696 0.2370 0.9988; 0.7668 0.2392 0.5001; 0.7668 0.7436 0.0032", "Zr": "0.9854 0.2394 0.2486; 0.0170 0.5110 0.0020; 0.9835 0.7416 0.7491; 0.2318 0.0103 0.2479; 0.2322 0.0098 0.7513; 0.2634 0.2409 0.9997; 0.2329 0.5106 0.7487; 0.2653 0.7403 0.0022; 0.5158 0.0120 0.0017; 0.5152 0.0098 0.4994; 0.4834 0.7399 0.7496; 0.7344 0.0099 0.2484; 0.7344 0.5098 0.2497; 0.7341 0.5098 0.7521; 0.7669 0.7398 0.4998", "O": "0.1281 0.1482 0.1235; 0.1208 0.1485 0.3759; 0.1292 0.1498 0.6252; 0.1152 0.1458 0.8781; 0.0685 0.4178 0.1908; 0.1886 0.4151 0.4307; 0.0626 0.4133 0.6826; 0.1859 0.4147 0.9331; 0.1342 0.6444 0.1302; 0.1227 0.6460 0.3726; 0.1287 0.6497 0.6231; 0.1190 0.6515 0.8768; 0.0613 0.9140 0.1784; 0.1860 0.9123 0.4333; 0.0615 0.9158 0.6832; 0.1814 0.9195 0.9423; 0.3795 0.1095 0.1271; 0.3693 0.1023 0.3750; 0.3787 0.1019 0.6257; 0.3692 0.1033 0.8756; 0.3098 0.3471 0.1944; 0.4390 0.3334 0.4396; 0.3124 0.3354 0.6851; 0.4361 0.3365 0.9358; 0.3769 0.5985 0.1260; 0.3669 0.5955 0.3693; 0.3787 0.6010 0.6216; 0.3705 0.6014 0.8751; 0.3146 0.8371 0.1850; 0.4369 0.8317 0.4348; 0.3105 0.8346 0.6845; 0.4339 0.8383 0.9348; 0.6308 0.1513 0.1254; 0.6207 0.1502 0.3744; 0.6289 0.1499 0.6252; 0.6213 0.1503 0.8746; 0.5627 0.4151 0.1857; 0.6873 0.4143 0.4360; 0.5616 0.4156 0.6862; 0.6873 0.4142 0.9383; 0.6289 0.6500 0.1245; 0.6193 0.6482 0.3744; 0.6294 0.6480 0.6248; 0.6201 0.6502 0.8772; 0.5615 0.9141 0.1865; 0.6879 0.9160 0.4376; 0.5622 0.9160 0.6871; 0.6866 0.9158 0.9359; 0.8843 0.0969 0.1185; 0.8715 0.1012 0.3739; 0.8787 0.1001 0.6240; 0.8731 0.0992 0.8750; 0.8162 0.3352 0.1817; 0.9364 0.3350 0.4365; 0.8119 0.3335 0.6863; 0.9360 0.3388 0.9315; 0.8814 0.6037 0.1260; 0.8724 0.6007 0.3750; 0.8805 0.6003 0.6251; 0.8700 0.6095 0.8780; 0.8114 0.8322 0.1901; 0.9388 0.8355 0.4350; 0.8117 0.8356 0.6886; 0.9390 0.8485 0.9438"}}, "notes_on_the_results": {"doubts": ["Of the Hf and Zr that could have eight bonds in the tetragonal cell, fewer keep them in r²SCAN (43%) than in r²SCAN+rVV10 (73%). So that cell has distorted there, and part of the difference between the functionals is one of structure.", "In LDA, the Pbcn phase relaxed to a structure nearer to the polar phase. It ended 0.07 Å rms from the pure polar phase, with 0 atoms over 0.7 Å from its sites, and 5% of the way to the monoclinic phase."]}, "run_times": ["one phase's search with PET-MAD, and its r²SCAN+rVV10 relaxations in our DFT code, 5 runs (96 atoms): 172 to 412 s each on 4 vCPUs (AMD EPYC).", "one phase's search with PET-MAD, and its r²SCAN+rVV10 relaxations in our DFT code, 5 runs (96 atoms): 161 to 458 s each on 8 vCPUs (AMD EPYC).", "tighter r²SCAN+rVV10 relaxations of the phases in our DFT code, 7 runs (96 atoms): 73 to 172 s each on 8 vCPUs (AMD EPYC 9755, Intel Xeon).", "one phase's r²SCAN+rVV10 relaxations in our DFT code as a clamped film, with starts and steps from PET-MAD, 6 runs (96 atoms): 155 to 473 s each on 8 vCPUs (AMD EPYC, Intel Xeon).", "r²SCAN+rVV10 single points in our DFT code, with a search for lower electronic states and Bader charges (96 atoms): 2,668 s on 8 vCPUs (AMD EPYC 9755).", "the phases, bands and saddle relaxed again in r²SCAN, in our DFT code, with steps from PET-MAD (96 atoms): 4,287 s on 8 vCPUs (Intel Xeon).", "tighter r²SCAN relaxations of the phases in our DFT code (96 atoms): 446 s on 8 vCPUs (Intel Xeon).", "r²SCAN single points in our DFT code, with a search for lower electronic states (96 atoms): 4,417 s on 8 vCPUs (Intel Xeon).", "the phases, bands and saddle relaxed again in PBEsol, in our DFT code, with steps from PET-MAD (96 atoms): 1,979 s on 8 vCPUs (Intel Xeon).", "tighter PBEsol relaxations of the phases in our DFT code (96 atoms): 838 s on 8 vCPUs (Intel Xeon).", "PBEsol single points in our DFT code, with a search for lower electronic states (96 atoms): 321 s on 8 vCPUs (Intel Xeon).", "the phases, bands and saddle relaxed again in LDA, in our DFT code, with steps from PET-MAD (96 atoms): 2,441 s on 8 vCPUs (Intel Xeon).", "tighter LDA relaxations of the phases in our DFT code (96 atoms): 306 s on 8 vCPUs (Intel Xeon).", "LDA single points in our DFT code, with a search for lower electronic states (96 atoms): 325 s on 8 vCPUs (Intel Xeon).", "HSE06 single points in our DFT code, with a search for lower electronic states (96 atoms): 3,570 s on 16 vCPUs (Intel Xeon)."]}